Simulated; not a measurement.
{"formula": "MgGa4", "space_group": "I4/mmm", "property": "optical response and colour of a metal", "method": {"name": "r²SCAN", "program": "dft", "known_error": "In our tests on 21 metals, its reflectance near 633 nm missed the measured one by 4 percentage points in the median, but by 19 to 28 in copper, TiN and AuAl₂, and in an earlier test by 38 in VN."}, "notes": ["The spectrum is that of independent particles, without local fields or spin–orbit coupling. The free electrons' damping isn't calculated, but taken as 0.1 eV. The transitions between bands are smeared by 0.1 eV, and their lifetimes, which would smooth peaks and dips, are left out.", "A reflectance is a flat surface's at normal incidence, and the colour is that of its mirror reflection in daylight. They and ε are means over polarisations. The film is free-standing and has that mean ε, and the sunlight is AM1.5G. The sphere is far smaller than the wavelength, and a value for a range is a mean over photon energy.", "The lowest plasmon is taken as the first energy at which ε₁ rises through zero with an ε₂ under 2, or under 5 if that zero is sharp. The strongest peak of energy loss can lie far higher. Over 8 eV ε₁ often grazes zero, so the plasmon can be many eV wide, and another zero could have counted. Its energy hasn't been tested against measurement."], "structure": {"cell": {"a": 4.172, "c": 10.983}, "sites": [["Mg", "2a", 0, 0, 0], ["Ga", "4d", 0, 0.5, 0.25], ["Ga", "4e", 0, 0, 0.3905]], "relaxed_in": "r²SCAN", "starting_structure": "a guess, made by putting other elements into another crystal's structure, and relaxing or resizing it with learned potentials"}, "values": {"unscreened_plasma_energy_of_free_electrons_eV": 7.08, "least_unscreened_plasma_energy_over_polarisations_eV": 4.98, "polarisation_of_plasmon_and_onset": "across c", "lowest_plasmon_eV": 13.67, "interband_onset_eV": null, "reflectance_percent": {"450 nm": 75, "550 nm": 75, "633 nm": 70, "650 nm": 69}, "permittivity_at_633_nm": {"ε1": -5.1, "ε2": 49}, "interband_ε2": {"0.5 eV": 42, "0.75 eV": 56, "1 eV": 38, "1.25 eV": 23, "1.5 eV": 37, "2 eV": 49, "3 eV": 18, "5 eV": 3.3}, "plasmonic_quality_−ε1/ε2_at_633_nm": 0.1, "colour_CIELAB": {"L*": 89, "a*": -3, "b*": -1, "C*": 3}, "sunlight_absorbed_by_an_opaque_piece_percent": 27, "daylight_through_a_10_nm_film_percent": 7, "width_of_hyperbolic_range_eV": 0.0, "absorption_of_a_small_sphere_in_water_um2_per_um3": {"400 to 700 nm": 6.6, "700 to 1350 nm": 3.2}, "mean_interband_ε2_from_800_to_2500_nm": 40}, "ground_state": {"method": "r²SCAN", "program": "dft", "energy_above_hull_meV_per_atom": 94, "magnetic_order": "none"}, "notes_on_the_results": {"notes": ["The free electrons' plasma energy is 7.08 eV (7.9 across c and 5.0 along c). The plasmon is given for light polarised across c, where the crystal conducts best. With the transitions between bands, the lowest plasmon lies at 13.67 eV, where that polarisation's ε₁ rises through zero and ε₂, with the free electrons' part, is 0.08.", "Up to 8 eV, the mean ε₂ of the transitions between bands has local peaks of 60 at 0.7 eV and 49 at 2.0 eV. For light polarised across c, the ε₂ of the transitions between bands is already over 1 at 0.3 eV, the lowest energy that is looked at, so no onset is given. A clear window, in which it stays under 1 just above the plasmon, is looked for only where the plasmon lies under 5 eV.", "At 633 nm, by axis, ε is −13 + 41i across c and 12 + 65i along c.", "Between 0.5 and 5 eV, a small sphere of it in water absorbs with its most prominent peak at 1.32 eV, where its cross-section for each volume is 4.7 μm² per μm³ and ε is −11 + 26i for the polarisation that absorbs most. By 5 eV that cross-section has risen further, to 50. The sphere's plasmon needs ε₁ near −3.5 and a small ε₂.", "From 1.19 eV to 2.08 eV, ε₁ is negative for one polarisation and positive for another, and that is the widest of several such stretches. But to count as hyperbolic it has to be larger in size than ε₂ in both, and no such range is 0.05 eV wide. Within that stretch it comes nearest at 1.32 eV, where ε is −11 + 26i across c and 10 + 27i along c."]}, "run_times": {"this_property": ["r²SCAN single point with independent-particle optics (5 atoms, 800 k-points, 400-point k-mesh for the optics, 61 bands, k·p interpolation between the k-points): 59 s on 4 vCPUs (Intel Xeon)."]}}